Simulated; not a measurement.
{"formula": "Na2MnVSe4", "space_group": "P2/m", "property": "plasma frequency and Fermi velocity", "method": {"name": "r²SCAN", "program": "The DFT code and BoltzTraP2 26.3.1", "known_error": "In our tests on 28 metals, its plasma frequencies missed the measured ones by 13% in the median and were mostly too high, most of all in the magnets Fe and FeSn, at 1.7 and 2.6 times the measured."}, "notes": ["BoltzTraP2 interpolated the bands from 2439 irreducible k-points. The sums over the Fermi surface are at 300 K, without spin–orbit coupling. The plasma frequency is Drude's, unscreened. All electrons are taken to have one mean free path λ, which isn't calculated. Correlations that make electrons heavier are left out.", "These are the figures of the magnetic order that is given, and can change much with that order.", "The remaining notes are on the crystal's structure and ground state.", "Without a U, r²SCAN can turn an insulating sulfide or selenide with moments into a metal, as r²SCAN did GaV₄S₈ in our tests, though most such metals had no gap in HSE06 either.", "r²SCAN can give a metal moments that are too large, or that the real one lacks, and can choose the wrong order."], "values": {"plasma_frequency_eV": 1.27, "rms_fermi_velocity_1e5_m_per_s": 2.01, "resistivity_times_mean_free_path_1e-16_ohm_m2": 67.2, "lowest_plasma_frequency_eV": 0.78, "highest_plasma_frequency_eV": 1.59, "resistivity_times_mean_free_path_along_best_axis_1e-16_ohm_m2": 45.1, "resistivity_times_mean_free_path_along_worst_axis_1e-16_ohm_m2": 145, "spin_polarisation_of_current_percent": 100}, "structure": {"cell": {"a": 6.582, "b": 3.802, "c": 7.128, "beta": 108.28}, "sites": [["Na", "1a", 0, 0, 0], ["Na", "1e", 0.5, 0.5, 0], ["Mn", "1f", 0, 0.5, 0.5], ["V", "1g", 0.5, 0, 0.5], ["Se", "2m", 0.2361, 0, 0.7034], ["Se", "2n", 0.2703, 0.5, 0.2924]], "relaxed_in": "r²SCAN", "starting_structure": "a calculated one from the Alexandria database"}, "ground_state": {"method": "r²SCAN", "program": "dft", "energy_above_hull_meV_per_atom": 0, "magnetic_order": "ferromagnetic"}, "notes_on_the_results": {"notes": ["The plasma frequency is 1.59 eV at 6° from a, 1.30 along b and 0.78 at 6° from the normal to the ab plane, with a root mean square of 1.27.", "The resistivity times λ is 45.1 × 10⁻¹⁶ Ω m² at 6° from a, 64.4 along b and 145 at 6° from the normal to the ab plane, with a harmonic mean of 67.2.", "The mean plasma frequency is 1.27 eV for the majority spin and 0.00 eV for the minority spin, which add in squares. In these sums the two spins have 0.32 and 0.00 states per eV and atom. With one relaxation time, the current's spin polarisation is 100%, in favour of the majority spin."]}, "run_times": {"this_property": ["r²SCAN single point with band energies, 9 runs (8 atoms, 560 k-points, spin-polarised): from 35 s (bands at 320 k-points) to 82 s (bands at 813 k-points) on 16 vCPUs (Intel Xeon), summing to 9.5 min.", "BoltzTraP2, band interpolation and Boltzmann transport, 4 runs (8 atoms, 7 bands): from 3 s (121 irreducible k-points) to 29 s (2,439 irreducible k-points) on 4 vCPUs (AMD EPYC), summing to 42 s.", "Together these used 2.6 vCPU-hours."]}}